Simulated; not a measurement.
{"formula": "C6H8Li2O4", "space_group": "P-1", "property": "one free layer's structure and bands, and the energy to peel it off the crystal", "method": {"name": "r²SCAN+rVV10, with HSE06 for the gap that is marked so", "program": "dft", "known_error": "In our tests its exfoliation energies lay within the wide scatter of measurements for three crystals and 35% under the one measurement for a fourth, the gaps of 11 monolayers were on average a fifth narrower than tunnelling spectra give on a substrate (which itself narrows them), and the ionisation energies of three dichalcogenides were within 0.15 eV of the usual values on a substrate, so that with the narrow gaps their affinities came out 0.4 to 0.6 eV too large, while wide-gap BN's ionisation energy was 1.5 eV too small. Those tests were all without HSE06."}, "notes": ["The layer's values leave out spin–orbit coupling.", "The shortest contact between the crystal's layers is H–H.", "The layer was relaxed with about 14 Å of vacuum between its images, keeping its symmetry, and wasn't tested for distortions or unstable vibrations. Its cell is converged to about 0.3% by its stress, with any steps made between relaxations in fixed cells.", "The space group and the ground state are the bulk crystal's, as are the sizes of the errors in the later notes, though their warnings about the method hold for the layer too.", "The remaining notes are on the crystal's structure and ground state.", "The gap in r²SCAN+rVV10 is typically 20 to 30% too narrow, by our tests."], "caution": "Some of these results are doubtful; see the notes after them.", "structure": {"free_layer": {"layer_group_in_its_standard_setting": "p2_1/b11", "cell": {"a": 6.183, "b": 9.837, "gamma": 90.0}, "columns": ["element", "x", "y", "height_Å"], "atoms": [["Li", 0.0744, 0.1707, -1.134], ["Li", 0.5744, 0.3293, -1.134], ["Li", 0.3775, 0.9085, -0.658], ["Li", 0.8775, 0.5915, -0.658], ["Li", 0.1225, 0.4085, 0.658], ["Li", 0.6225, 0.0915, 0.658], ["Li", 0.4256, 0.6707, 1.134], ["Li", 0.9256, 0.8293, 1.134], ["H", 0.4505, 0.4779, -5.138], ["H", 0.9505, 0.0221, -5.138], ["H", 0.0707, 0.5773, -4.984], ["H", 0.5707, 0.9227, -4.984], ["H", 0.3572, 0.3179, -4.563], ["H", 0.8572, 0.1821, -4.563], ["H", 0.4822, 0.087, -4.512], ["H", 0.9822, 0.413, -4.512], ["H", 0.0719, 0.0998, -3.726], ["H", 0.5719, 0.4002, -3.726], ["H", 0.4383, 0.6731, -3.667], ["H", 0.9383, 0.8269, -3.667], ["H", 0.4185, 0.9458, -3.493], ["H", 0.9185, 0.5542, -3.493], ["H", 0.2038, 0.6971, -2.698], ["H", 0.7037, 0.8029, -2.698], ["H", 0.2962, 0.1971, 2.698], ["H", 0.7963, 0.3029, 2.698], ["H", 0.0815, 0.4458, 3.493], ["H", 0.5815, 0.0542, 3.493], ["H", 0.0617, 0.1731, 3.667], ["H", 0.5617, 0.3269, 3.667], ["H", 0.4281, 0.5998, 3.726], ["H", 0.9281, 0.9002, 3.726], ["H", 0.0178, 0.587, 4.512], ["H", 0.5178, 0.913, 4.512], ["H", 0.1428, 0.8179, 4.563], ["H", 0.6428, 0.6821, 4.563], ["H", 0.4293, 0.0773, 4.984], ["H", 0.9293, 0.4227, 4.984], ["H", 0.0495, 0.9779, 5.138], ["H", 0.5495, 0.5221, 5.138], ["C", 0.4192, 0.4166, -4.246], ["C", 0.9193, 0.0834, -4.246], ["C", 0.043, 0.5097, -4.132], ["C", 0.543, 0.9902, -4.132], ["C", 0.2546, 0.4886, -3.358], ["C", 0.7546, 0.0114, -3.358], ["C", 0.3384, 0.6282, -2.876], ["C", 0.8384, 0.8718, -2.876], ["C", 0.2028, 0.4054, -2.104], ["C", 0.7028, 0.0946, -2.104], ["C", 0.472, 0.6237, -1.602], ["C", 0.972, 0.8763, -1.602], ["C", 0.028, 0.1237, 1.602], ["C", 0.528, 0.3763, 1.602], ["C", 0.2972, 0.9054, 2.104], ["C", 0.7972, 0.5946, 2.104], ["C", 0.1616, 0.1282, 2.876], ["C", 0.6616, 0.3718, 2.876], ["C", 0.2454, 0.9886, 3.358], ["C", 0.7454, 0.5114, 3.358], ["C", 0.457, 0.0097, 4.132], ["C", 0.957, 0.4902, 4.132], ["C", 0.0808, 0.9166, 4.246], ["C", 0.5808, 0.5834, 4.246], ["O", 0.2833, 0.2883, -1.971], ["O", 0.7833, 0.2117, -1.971], ["O", 0.1026, 0.9739, -1.432], ["O", 0.6026, 0.5261, -1.432], ["O", 0.0855, 0.4606, -1.225], ["O", 0.5855, 0.0394, -1.225], ["O", 0.449, 0.7187, -0.771], ["O", 0.949, 0.7813, -0.771], ["O", 0.051, 0.2187, 0.771], ["O", 0.551, 0.2813, 0.771], ["O", 0.4145, 0.9606, 1.225], ["O", 0.9145, 0.5394, 1.225], ["O", 0.3974, 0.4739, 1.432], ["O", 0.8974, 0.0261, 1.432], ["O", 0.2167, 0.7883, 1.971], ["O", 0.7167, 0.7117, 1.971]], "relaxed_in": "r²SCAN+rVV10"}, "bulk_crystal": {"cell": {"a": 6.157, "b": 9.837, "c": 12.011, "alpha": 102.95, "beta": 101.68, "gamma": 89.8}, "sites": [["Li", "2i", 0.0984, 0.392, 0.4421], ["Li", "2i", 0.1134, 0.1966, 0.5984], ["Li", "2i", 0.3837, 0.6436, 0.4007], ["Li", "2i", 0.3992, 0.9246, 0.5577], ["H", "2i", -0.006, 0.2917, 0.9017], ["H", "2i", 0.071, 0.9184, 0.8236], ["H", "2i", 0.0391, 0.6321, 0.8062], ["H", "2i", 0.1074, 0.1474, 0.9553], ["H", "2i", 0.1452, 0.5161, 0.8951], ["H", "2i", 0.197, 0.1357, 0.2592], ["H", "2i", 0.1914, 0.192, 0.8345], ["H", "2i", 0.2772, 0.9577, 0.0659], ["H", "2i", 0.2449, 0.6924, 0.9349], ["H", "2i", 0.2921, 0.5083, 0.1801], ["H", "2i", 0.2902, 0.7584, 0.7337], ["H", "2i", 0.391, 0.8114, 0.1165], ["H", "2i", 0.3642, 0.3999, 0.0552], ["H", "2i", 0.4701, 0.9812, 0.2014], ["H", "2i", 0.4408, 0.2388, 0.1808], ["H", "2i", 0.4707, 0.5747, 0.105], ["C", "2i", 0.0271, 0.9151, 0.6423], ["C", "2i", 0.0608, 0.0597, 0.2456], ["C", "2i", 0.0509, 0.1863, 0.8762], ["C", "2i", 0.1373, 0.9097, 0.2054], ["C", "2i", 0.1887, 0.6041, 0.8611], ["C", "2i", 0.2259, 0.8565, 0.3159], ["C", "2i", 0.2765, 0.4536, 0.6828], ["C", "2i", 0.3311, 0.9157, 0.1436], ["C", "2i", 0.3728, 0.5668, 0.7917], ["C", "2i", 0.426, 0.4824, 0.133], ["C", "2i", 0.4343, 0.6959, 0.7498], ["C", "2i", 0.4743, 0.338, 0.3611], ["O", "2i", 0.0259, 0.1988, 0.4311], ["O", "2i", 0.1268, 0.4876, 0.6065], ["O", "2i", 0.1478, 0.7429, 0.3266], ["O", "2i", 0.1522, 0.0088, 0.6278], ["O", "2i", 0.3485, 0.4396, 0.3764], ["O", "2i", 0.3523, 0.3331, 0.6714], ["O", "2i", 0.3708, 0.9328, 0.394], ["O", "2i", 0.4737, 0.7376, 0.5666]], "relaxed_in": "r²SCAN+rVV10", "starting_structure": "a measured one from the Crystallography Open Database"}}, "values": {"exfoliation_energy_meV_per_Å2": 8.6, "exfoliation_energy_meV_per_atom": 6, "layer_band_gap_eV": 5.57, "layer_gap_is_direct": true, "layer_valence_top_at": "Γ", "layer_conduction_bottom_at": "Γ", "layer_band_gap_hse06_eV": 6.33, "layer_ionisation_energy_eV": 6.12, "layer_electron_affinity_eV": 0.55, "layer_magnetic_order": "none", "layer_thickness_between_outermost_nuclei_Å": 10.28, "layer_strain_when_freed_percent": {"least": -0.1, "greatest": 0.5}, "layer_spacing_in_the_crystal_Å": 11.45, "shortest_contact_between_layers_Å": 2.24}, "ground_state": {"method": "r²SCAN+rVV10", "program": "dft", "energy_above_hull_meV_per_atom": 77, "magnetic_order": "none"}, "notes_on_the_results": {"notes": ["Where the edges lie is less sure than the gap, since other valleys may come close.", "In HSE06, by the DFT code, at the same positions and without spin–orbit coupling, the layer's gap is 6.33 eV, direct or nearly so. The crystal's gap in HSE06 is 6.70 eV.", "The lowest empty level lies so near the vacuum's that it may be a diffuse state, which spreads out from the layer's faces. Its depth, and so the gap and the affinity, can depend much on the functional."]}, "run_times": {"this_property": ["r²SCAN+rVV10 single point, 12 runs (80 atoms): from 15 s to 24 s (both of those: 36 k-points) on 16 vCPUs (AMD EPYC), summing to 3.9 min.", "r²SCAN+rVV10 relaxation in a fixed cell, 8 runs (80 atoms): from 34 s (12 k-points, cell with vacuum, 7 steps) to 52 s (12 k-points, cell with vacuum, 8 steps) on 16 vCPUs (AMD EPYC), summing to 5.2 min.", "r²SCAN+rVV10 single point with band energies, 2 runs (80 atoms, 12 k-points, cell with vacuum): 24 s (bands at 10 k-points) and 35 s (bands at 34 k-points) on 16 vCPUs (AMD EPYC).", "HSE06 single point with band energies, 2 runs (80 atoms): 27 s (12 k-points, bands at 2 k-points) and 42 s (6 k-points, bands at 1 k-point, cell with vacuum) on 32 vCPUs (AMD EPYC).", "Together these used 3.3 vCPU-hours."]}}